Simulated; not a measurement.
{"formula": "NaCu2AcF8", "space_group": "I422", "property": "magnetic ordering temperature, exchange couplings and magnons", "method": {"name": "r²SCAN+U (U = 3 eV on Cu) fit to collinear orders' energies, with a classical Monte Carlo", "program": "The DFT code and UppASD 6.0.2", "known_error": "Our tests had too few crystals with such spins to give its error."}, "notes": ["These values belong to the calculated collinear order, which may well not be the real one, and another order would have others.", "The couplings are from the energies of collinear orders, with the relaxed crystal held. 14 runs were made, in cells of up to 24 atoms. The k-meshes have 30 to 75 points.", "The Curie–Weiss temperature is much rougher than an ordering temperature, and can have the wrong sign where couplings compete.", "With the same couplings, quantum spins S would have mean-field and Curie–Weiss temperatures (S + 1)/S times as large as these classical ones.", "With a U the couplings and magnons may still be too strong. Classical spins order too low, which can hide that in the temperature.", "The values leave out spin–orbit coupling.", "The remaining notes are on the crystal's structure and ground state.", "In our tests on five chlorides and bromides, the gap in r²SCAN with a U was up to 1.5 eV too narrow. We have tested no fluoride, whose gap may be several eV too narrow.", "r²SCAN+U can choose the wrong magnetic order, or give one to a crystal that really has none."], "caution": "The crystal's structure or ground state is in some doubt; see the notes after the results.", "structure": {"cell": {"a": 5.581, "c": 10.714}, "sites": [["Na", "2a", 0, 0, 0], ["Cu", "4d", 0, 0.5, 0.25], ["Ac", "2b", 0, 0, 0.5], ["F", "16k", 0.1687, 0.3238, 0.8729]], "relaxed_in": "r²SCAN+U (U = 3 eV on Cu)", "starting_structure": "a guess, made by putting other elements into another crystal's structure, and relaxing or resizing it with learned potentials"}, "values": {"neel_temperature_K": null}, "ground_state": {"method": "r²SCAN+U", "program": "dft", "energy_above_hull_meV_per_atom": 35, "magnetic_order": "antiferromagnetic", "kind_of_order_is_decided_in_this_method": false}, "notes_on_the_results": {"notes": ["Without a U, this fit gave KCuF₃ five times its measured temperature, so with spins on Cu none of the figures below is given as a value.", "They are fitted to E = −Σ J e·e over pairs of unit vectors, so a positive J favours parallel spins. There are 7 couplings, out to 7.7 Å, which take in those of longer bonds. The fit misses the energies by 0.00 meV per spin, where those energies span 0.52 meV per spin. The spins are Cu 1.0 μB, by the orders' net moments.", "The chief couplings in meV, each with the first atom's number of such neighbours and how their spins lie: Cu–Cu +0.02 (4 at 3.95 Å, parallel), −0.01 (2 at 5.36 Å, opposed), −0.02 (4 at 5.58 Å, parallel), −0.09 (4 at 6.65 Å, opposed), −0.02 (4 at 6.65 Å, opposed), 0.00 (8 at 7.74 Å, opposed).", "All of one atom's couplings add up to: Cu +0.45 meV. In such a sum each counts as positive where it favours this order. In the model, parallel spins lie 0.44 meV per spin above this order, with the structure held.", "In the model this order is stable against every small turn, so no spiral, canting or other order lies lower.", "In a classical Monte Carlo (UppASD) it orders at 1.3 K, against 1.8 K in mean field. The Curie–Weiss temperature is −1.6 K for these classical spins.", "Magnons, by UppASD's linear spin-wave theory without anisotropy: their band is 1.2 meV wide, and long waves travel at 0.71 km/s in the fastest direction and 0.34 in the slowest.", "The remaining notes are on the crystal's structure and ground state.", "The magnetic order is undecided, since the lowest states are too close to rank with confidence.", "The gap depends on the order: in r²SCAN+U and on the same k-points, another state, with a net moment of 2.0 μB per formula unit, has a gap that is 0.18 eV narrower."]}, "run_times": {"this_property": ["r²SCAN+U single point, 14 runs (spin-polarised): from 30 s (12 atoms, 75 k-points) to 4.3 min (24 atoms, 32 k-points) on 4 vCPUs (Intel Xeon), summing to 26 min.", "UppASD, classical Heisenberg Monte Carlo temperature scan with the model's ground state and spin waves (4 spins and 52 couplings per cell, supercells of some thousands of spins): 15 s on 16 vCPUs (Intel Xeon).", "Together these used 1.8 vCPU-hours."]}}